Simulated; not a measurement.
{"material": "amorphous SiO₂/largely crystalline HfO₂ with an oxide layer of 75% U and 25% Yb", "family": "dipole layers between amorphous silica and largely crystalline hafnia", "design": {"dopant": "U", "codopant": "Yb", "share": 25}, "added_cations_1e14_per_cm2": {"U": 5.44, "Yb": 1.81}, "method": "Learned potentials made this structure. NEP89 quenched the two films, and PET-MAD relaxed them, and then, with every mass set to 25 u, melted the middle of the stack at 5000 K, held it at 3200 K for 4.5 ps, cooled it to 1400 K in 9 ps and then to 100 K, and relaxed it. r²SCAN in VASP at 420 eV (PAW, Γ point, dipole correction) then relaxed it for up to 12 steps, towards 0.12 eV/Å. Atoms tagged 0 stayed where the potentials put them, and those tagged 2 moved as one body. A threshold shift is the vacuum step of a blank, which is the same stack with a layer of HfO₂, less this stack's. The learned potential is poor for open 4f shells, so it melted Lu in place of Yb, and only the DFT relaxation tells the two apart. There Yb is trivalent, with its 4f electrons held in the core, so their levels are left out of the gap. Our DFT code has no PAW file of Eu, Gd or Yb with 4f in the core, so VASP calculated these cells. The undoped ones are our DFT code's.", "check_against_measurements": "This method missed its check: for six elements, differences between mean shifts were 0.32 V off, where 0.25 was allowed and predicting no change gives 0.44. That supports a large change's direction, and not its size. The other quantities are unchecked. No measured shift was compared for U. No measured shift was compared for Yb.", "limits": "There is no silicon channel, gate metal or fixed charge, and the layer was put at the interface by hand. The potentials have no explicit long-range electrostatics. PET-MAD's energies favour large dipoles more than r²SCAN's do, so it probably exaggerates differences between layers. The slab's free faces can set its gap. The melt's height is fixed by an assumed volume for each oxide, which the added thickness mostly repeats.", "note": "This is one small glass. Its step scatters from glass to glass by 0.6 to 1.2 V, depending on the layer, so only the mean of many is a prediction. A state's shares are of its weight inside VASP's PAW spheres, and another division would give other shares.", "zero_of_the_shifts": "The blank only adds HfO₂ to HfO₂, which should shift nothing, yet its vacuum step lies 0.26 ± 0.05 V from that of the stack with no layer, for an unknown cause. So the zero of these shifts is unsure by about that much, and those from the blank were mostly more negative than the measured ones. This layer's mean shift is negative from the blank and positive from the stack with no layer, so the calculation doesn't show which way it moves a threshold.", "threshold_shift_of_all_cells_V": {"mean": -0.079, "standard_error": 0.065, "cells": 127, "mean_from_the_stack_with_no_layer": 0.186}, "r2SCAN": {"vacuum_step_hafnia_less_silica_eV": -1.883, "slab_gap_eV": 1.507, "highest_filled_state_shares": {"O": 0.94, "Si": 0.01, "Hf": 0.0, "U": 0.01, "Yb": 0.05}, "lowest_empty_state_shares": {"O": 0.01, "Si": 0.0, "Hf": 0.0, "U": 0.99, "Yb": 0.0}, "threshold_shift_V": 0.461, "largest_force_left_eV_per_angstrom": 0.105, "dopants": {"U": {"effective_coordination_number": 4.67, "oxygen_bond_angstrom": 2.03, "share_of_its_oxygens_on_Si": 0.31, "share_of_its_oxygens_on_Hf": 0.52}, "Yb": {"effective_coordination_number": 4.82, "oxygen_bond_angstrom": 2.157, "share_of_its_oxygens_on_Si": 0.4, "share_of_its_oxygens_on_Hf": 0.5}}, "Si_O_Si_bridges": 40, "oxygens_on_one_Si": 16, "O_O_bonds": 0}, "structure_from_the_learned_potentials": {"cell_angstrom": [10.5, 10.5, 30.0], "elements": "O O Si O O O O O O Si Si O Si Si Si O O O Si O O O Si O O O Si Si O O Si O O O Si O Si O O Si O O O O O Si O Si O Si Si O O Si Si Si O O O O O Si O O O O Si Si O O O O Hf Hf O Hf O O Hf O Hf O O Hf Hf O Hf O Hf O O O O O O Hf O O O O O Hf O Hf O O Hf Hf O O Hf O O O O O O O O O Hf O O O O Hf O O Hf Hf Hf O O Hf O Hf Hf O O O O O Hf O O O U U O O U O O O U O O O O O U O O O O O O U O Yb Yb O O", "tags": "10000100011111010100010000011110100100011101110110011100100100010010101011121212111122212122221111112211112121212221212212112212111122222222112211111111111111111111111111111", "positions_angstrom": [[5.354, 4.199, 10.044], [2.27, 1.735, 8.278], [4.449, 5.534, 6.08], [8.019, 7.15, 5.088], [8.524, 3.012, 6.312], [9.697, 2.707, 13.586], [5.318, 6.712, 5.34], [0.569, 9.319, 8.528], [6.514, 10.289, 7.578], [2.982, 0.8, 9.414], [2.36, 7.824, 11.802], [5.903, 8.49, 9.656], [10.318, 1.255, 13.981], [0.902, 0.012, 11.604], [6.81, 8.898, 8.396], [8.558, 5.96, 19.18], [5.598, 1.404, 5.715], [8.319, 9.109, 9.058], [6.651, 0.181, 5.98], [6.735, 7.722, 7.286], [9.37, 0.597, 7.732], [7.452, 1.259, 11.382], [8.494, 4.187, 7.425], [1.124, 5.967, 8.203], [9.398, 8.479, 6.779], [2.342, 7.92, 7.057], [1.857, 1.486, 6.69], [9.763, 4.17, 10.016], [4.369, 1.229, 10.007], [4.619, 5.378, 19.18], [8.634, 3.729, 12.927], [7.057, 4.287, 8.125], [2.814, 7.427, 13.287], [2.818, 5.676, 5.986], [5.484, 4.293, 8.47], [8.762, 4.041, 16.085], [4.62, 2.615, 6.213], [8.17, 0.663, 5.543], [8.886, 5.684, 7.009], [5.22, 8.52, 11.136], [1.227, 8.961, 11.866], [4.768, 2.675, 18.055], [1.88, 10.378, 6.458], [3.639, 8.432, 11.002], [8.833, 3.689, 11.274], [0.891, 5.792, 9.805], [4.791, 5.529, 7.676], [5.572, 3.416, 13.99], [5.833, 9.802, 11.884], [1.972, 9.331, 7.692], [1.638, 6.504, 6.737], [9.732, 5.838, 9.952], [1.002, 0.854, 12.984], [2.03, 5.141, 16.505], [9.27, 1.555, 6.408], [6.573, 7.714, 5.666], [1.779, 6.665, 10.804], [0.367, 1.914, 6.131], [4.869, 4.063, 5.481], [8.916, 5.213, 13.564], [4.868, 2.918, 7.814], [9.285, 6.987, 6.126], [3.149, 9.836, 8.684], [7.123, 3.258, 13.354], [9.59, 3.572, 8.453], [6.321, 9.27, 5.193], [4.041, 2.745, 16.578], [9.541, 9.507, 8.035], [1.895, 0.71, 10.594], [3.066, 2.214, 5.893], [0.9, 4.182, 10.236], [0.346, 6.641, 5.735], [8.436, 1.839, 20.495], [8.304, 4.881, 20.746], [9.994, 8.498, 20.493], [3.145, 0.739, 23.375], [6.595, 8.49, 20.886], [8.395, 9.831, 22.896], [4.874, 9.423, 20.71], [6.644, 7.426, 24.909], [2.616, 7.746, 15.276], [7.276, 6.288, 15.509], [8.324, 2.761, 18.635], [3.21, 6.798, 19.379], [10.144, 5.986, 23.386], [3.141, 4.612, 24.86], [8.398, 3.322, 24.482], [8.22, 1.249, 16.45], [4.896, 8.574, 24.48], [7.007, 8.899, 14.356], [1.396, 7.103, 23.094], [4.893, 1.857, 23.089], [4.895, 7.105, 23.091], [3.143, 9.863, 24.843], [1.509, 8.033, 19.126], [8.248, 9.476, 20.824], [4.64, 2.738, 12.915], [5.022, 0.338, 19.264], [9.934, 0.567, 21.246], [5.977, 10.454, 16.58], [10.143, 7.425, 24.909], [3.145, 5.986, 23.386], [3.556, 3.022, 20.749], [3.359, 1.513, 19.304], [4.691, 8.17, 18.931], [6.894, 3.313, 20.648], [6.644, 5.989, 23.383], [1.55, 10.475, 16.738], [10.149, 2.172, 24.903], [5.284, 2.763, 15.487], [8.395, 8.576, 24.481], [1.988, 0.036, 18.904], [8.4, 4.581, 22.903], [1.399, 1.856, 23.084], [1.39, 9.828, 22.896], [8.067, 0.222, 19.236], [6.647, 9.868, 24.852], [3.104, 0.421, 21.162], [4.9, 9.829, 22.897], [10.15, 4.615, 24.86], [1.495, 9.5, 20.565], [3.145, 2.169, 24.909], [9.854, 3.34, 20.818], [9.944, 9.652, 16.875], [4.89, 4.579, 22.904], [4.894, 3.322, 24.484], [6.588, 5.76, 21.336], [6.645, 4.615, 24.854], [5.173, 8.766, 17.068], [5.092, 4.404, 20.762], [10.338, 6.84, 19.336], [2.987, 1.508, 16.828], [8.393, 7.105, 23.092], [10.147, 0.737, 23.376], [6.645, 2.175, 24.905], [1.395, 8.572, 24.481], [6.645, 0.74, 23.378], [3.147, 7.423, 24.912], [10.144, 9.866, 24.851], [8.396, 1.856, 23.09], [1.608, 2.821, 19.286], [7.352, 8.388, 17.09], [1.398, 3.321, 24.482], [1.395, 4.577, 22.901], [0.13, 1.325, 17.958], [2.72, 6.445, 17.22], [1.464, 4.011, 20.763], [8.332, 9.553, 15.851], [8.331, 8.293, 12.049], [0.459, 1.424, 15.464], [6.31, 6.898, 14.006], [4.746, 7.631, 15.39], [3.234, 9.214, 16.76], [5.413, 5.051, 14.032], [9.726, 2.623, 17.031], [1.382, 9.232, 15.168], [9.094, 0.152, 13.948], [6.913, 0.65, 21.36], [0.696, 4.313, 16.935], [3.108, 5.591, 21.247], [9.573, 5.978, 15.513], [9.866, 0.107, 11.101], [9.428, 7.742, 14.814], [1.403, 5.474, 19.323], [3.156, 8.324, 20.956], [10.051, 6.763, 17.218], [5.655, 7.244, 12.123], [7.986, 10.038, 11.822], [1.425, 5.977, 15.194], [5.541, 2.424, 11.104], [6.606, 1.366, 17.967], [10.195, 5.827, 21.248], [3.208, 4.08, 16.215]]}, "structure_after_r2SCAN": {"cell_angstrom": [10.5, 10.5, 30.0], "elements": "O O Si O O O O O O Si Si O Si Si Si O O O Si O O O Si O O O Si Si O O Si O O O Si O Si O O Si O O O O O Si O Si O Si Si O O Si Si Si O O O O O Si O O O O Si Si O O O O Hf Hf O Hf O O Hf O Hf O O Hf Hf O Hf O Hf O O O O O O Hf O O O O O Hf O Hf O O Hf Hf O O Hf O O O O O O O O O Hf O O O O Hf O O Hf Hf Hf O O Hf O Hf Hf O O O O O Hf O O O U U O O U O O O U O O O O O U O O O O O O U O Yb Yb O O", "tags": "10000100011111010100010000011110100100011101110110011100100100010010101011121212111122212122221111112211112121212221212212112212111122222222112211111111111111111111111111111", "positions_angstrom": [[5.344, 4.218, 10.049], [2.27, 1.735, 8.278], [4.449, 5.534, 6.08], [8.019, 7.15, 5.088], [8.524, 3.012, 6.312], [9.688, 2.767, 13.545], [5.318, 6.712, 5.34], [0.569, 9.319, 8.528], [6.514, 10.289, 7.578], [2.994, 0.8, 9.397], [2.363, 7.842, 11.71], [5.926, 8.53, 9.673], [10.276, 1.28, 13.857], [0.868, -0.025, 11.508], [6.81, 8.898, 8.396], [8.565, 5.964, 18.872], [5.598, 1.404, 5.715], [8.317, 9.11, 9.065], [6.651, 0.181, 5.98], [6.735, 7.722, 7.286], [9.37, 0.597, 7.732], [7.429, 1.246, 11.211], [8.494, 4.187, 7.425], [1.124, 5.967, 8.203], [9.398, 8.479, 6.779], [2.342, 7.92, 7.057], [1.857, 1.486, 6.69], [9.795, 4.153, 9.99], [4.381, 1.219, 9.999], [4.59, 5.365, 18.893], [8.6, 3.729, 12.825], [7.057, 4.287, 8.125], [2.883, 7.517, 13.188], [2.818, 5.676, 5.986], [5.484, 4.293, 8.47], [8.766, 4.168, 15.914], [4.62, 2.615, 6.213], [8.17, 0.663, 5.543], [8.886, 5.684, 7.009], [5.182, 8.546, 11.112], [1.178, 8.924, 11.777], [4.737, 2.739, 17.935], [1.88, 10.378, 6.458], [3.614, 8.486, 10.91], [8.842, 3.632, 11.204], [0.927, 5.758, 9.795], [4.791, 5.529, 7.676], [5.584, 3.449, 13.922], [5.792, 9.821, 11.881], [1.972, 9.331, 7.692], [1.638, 6.504, 6.737], [9.772, 5.819, 9.979], [0.943, 0.841, 12.874], [2.06, 5.208, 16.216], [9.27, 1.555, 6.408], [6.573, 7.714, 5.666], [1.831, 6.618, 10.787], [0.367, 1.914, 6.131], [4.869, 4.063, 5.481], [8.81, 5.26, 13.382], [4.868, 2.918, 7.814], [9.285, 6.987, 6.126], [3.149, 9.836, 8.684], [7.097, 3.217, 13.231], [9.59, 3.572, 8.453], [6.321, 9.27, 5.193], [4.036, 2.807, 16.441], [9.541, 9.507, 8.035], [1.891, 0.693, 10.557], [3.066, 2.214, 5.893], [0.934, 4.144, 10.216], [0.346, 6.641, 5.735], [8.455, 1.817, 20.223], [8.298, 4.836, 20.388], [9.983, 8.498, 20.198], [3.139, 0.716, 23.023], [6.59, 8.48, 20.553], [8.389, 9.808, 22.544], [4.877, 9.415, 20.385], [6.637, 7.402, 24.558], [2.672, 7.818, 15.126], [7.354, 6.365, 15.409], [8.354, 2.874, 18.412], [3.22, 6.804, 19.102], [10.138, 5.963, 23.034], [3.135, 4.589, 24.508], [8.392, 3.299, 24.131], [8.27, 1.388, 16.215], [4.89, 8.55, 24.128], [6.985, 8.89, 14.21], [1.39, 7.08, 22.742], [4.887, 1.834, 22.737], [4.889, 7.082, 22.74], [3.136, 9.84, 24.491], [1.512, 8.02, 18.863], [8.227, 9.468, 20.479], [4.583, 2.786, 12.902], [4.99, 0.285, 18.857], [9.924, 0.542, 20.915], [6.139, 10.512, 16.276], [10.137, 7.402, 24.557], [3.139, 5.963, 23.034], [3.483, 3.012, 20.498], [3.334, 1.492, 19.044], [4.684, 8.152, 18.659], [6.858, 3.26, 20.326], [6.638, 5.966, 23.031], [1.516, 10.505, 16.56], [10.142, 2.149, 24.551], [5.35, 2.788, 15.434], [8.389, 8.553, 24.129], [1.948, 0.036, 18.656], [8.394, 4.558, 22.551], [1.393, 1.833, 22.732], [1.384, 9.805, 22.544], [8.043, 0.28, 18.915], [6.641, 9.845, 24.5], [3.129, 0.399, 20.839], [4.894, 9.806, 22.545], [10.143, 4.592, 24.508], [1.489, 9.462, 20.295], [3.139, 2.146, 24.558], [9.895, 3.31, 20.528], [9.923, 9.665, 16.732], [4.884, 4.556, 22.552], [4.888, 3.299, 24.132], [6.588, 5.702, 20.982], [6.639, 4.592, 24.502], [5.194, 8.884, 16.872], [5.096, 4.354, 20.434], [10.328, 6.856, 19.049], [2.986, 1.565, 16.682], [8.387, 7.082, 22.74], [10.141, 0.714, 23.024], [6.639, 2.152, 24.554], [1.389, 8.549, 24.129], [6.639, 0.716, 23.026], [3.141, 7.4, 24.56], [10.138, 9.843, 24.499], [8.39, 1.833, 22.738], [1.632, 2.864, 18.928], [7.35, 8.474, 16.986], [1.391, 3.298, 24.13], [1.389, 4.554, 22.549], [0.091, 1.36, 17.783], [2.734, 6.508, 16.959], [1.469, 4.035, 20.432], [8.284, 9.658, 15.733], [8.237, 8.243, 11.955], [0.466, 1.432, 15.324], [6.398, 6.931, 13.878], [4.832, 7.668, 15.264], [3.295, 9.358, 16.508], [5.494, 5.091, 13.982], [9.76, 2.713, 16.834], [1.328, 9.202, 15.076], [9.033, 0.198, 13.82], [6.9, 0.619, 21.018], [0.7, 4.4, 16.606], [3.056, 5.588, 20.914], [9.626, 6.016, 15.278], [9.831, 0.053, 10.998], [9.401, 7.775, 14.607], [1.387, 5.472, 18.984], [3.171, 8.314, 20.668], [10.112, 6.842, 16.964], [5.603, 7.234, 12.057], [7.936, 10.013, 11.67], [1.476, 6.038, 14.91], [5.532, 2.44, 11.087], [6.6, 1.492, 17.702], [10.203, 5.79, 20.904], [3.23, 4.126, 15.999]]}, "run_times": ["melt and quench of 2 cells with the learned potential PET-MAD, 64 runs (173 atoms): 2,969 to 5,810 s each on 4 vCPUs (AMD EPYC, Intel Xeon).", "r²SCAN relaxation in VASP, 127 runs (173 atoms): 1,730 to 6,597 s each on 16 vCPUs (AMD EPYC, Intel Xeon).", "HSE06 single point in VASP, 4 runs (173 atoms): 1,782 to 3,195 s each on 16 vCPUs (AMD EPYC, Intel Xeon).", "r²SCAN relaxation in VASP, with no result as it passed its time limit: 24,004 s on 16 vCPUs (Intel Xeon)."]}